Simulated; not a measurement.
{"formula": "GdNiGe3", "space_group": "Cmmm", "property": "magnetic ground state among collinear orders", "method": {"name": "r²SCAN", "program": "dft", "known_error": "On compounds whose moments are Gd's in our tests, it told rightly whether a magnet has a net moment or is an antiferromagnet in 74 of 88, and gave a net moment to 14 of the 68 antiferromagnets. Its competing phases and elements may have used one too. Put on one zero, their energies agreed within 0.13 meV per atom in nine of ten, but about one magnetic run in fifty ended in another state."}, "notes": ["The moments are spins alone, and a site's is that within a sphere whose radius is about 0.4 of its atom's shortest bond.", "r²SCAN can choose the wrong magnetic order in a metal."], "caution": "Some of these results are doubtful; see the notes after them.", "structure": {"cell": {"a": 4.088, "b": 21.544, "c": 4.104}, "sites": [["Gd", "4i", 0, 0.1685, 0], ["Ni", "4j", 0, 0.3904, 0.5], ["Ge", "4i", 0, 0.4429, 0], ["Ge", "4j", 0, 0.0572, 0.5], ["Ge", "4j", 0, 0.2838, 0.5]], "relaxed_in": "r²SCAN", "starting_structure": "a calculated one from the Materials Project"}, "values": {"magnetic_order": "antiferromagnetic", "kind_of_order_is_decided_in_this_method": true, "net_moment_μB_per_formula_unit": 0.0, "site_moments_μB": {"Gd": [7.1, -7.1]}, "list_of_orders": [{"order": "the ground state's order (spins opposed in all of the Gd–Gd pairs at 4.06 Å, none at 4.09 Å, none at 4.10 Å and all at 7.26 Å)", "energy_meV_per_magnetic_atom": -8.6}, {"order": "spins opposed in all of the Gd–Gd pairs at 4.06 Å, none at 4.09 Å, none at 4.10 Å and none at 7.26 Å", "energy_meV_per_magnetic_atom": -7.0}, {"order": "spins opposed in none of the Gd–Gd pairs at 4.06 Å, none at 4.09 Å, all at 4.10 Å and none at 7.26 Å", "energy_meV_per_magnetic_atom": -2.2}, {"order": "spins opposed in none of the Gd–Gd pairs at 4.06 Å, none at 4.09 Å, all at 4.10 Å and all at 7.26 Å", "energy_meV_per_magnetic_atom": -2.1}, {"order": "parallel spins", "energy_meV_per_magnetic_atom": 0}]}, "measured": ["The measured magnetic order of its Gd atoms is antiferromagnetic, in a collinear pattern, on a single crystal, at low temperature (quoted by Johnston, arXiv:2005.09636, 2020).", "A real order can be non-collinear, or repeat over a longer distance than any of the few arrangements that are calculated."], "ground_state": {"method": "r²SCAN", "program": "dft", "energy_above_hull_meV_per_atom": 0}, "notes_on_the_results": {"notes": ["By their coarse meshes of k-points, the list's energies can be several meV off.", "Spins are opposed in all of the Gd–Gd pairs at 4.06 Å and in none at 4.09 Å. The spins form alternating (010) layers, 3.5 to 7.3 Å apart.", "This is the lowest state found from 12 collinear starts. The list's distances and energies, per Gd, are from rougher runs with fewer k-points, on the structure relaxed from parallel spins. With the full k-points, and relaxed only where that promised a gain, this state lies 7.6 meV per Gd below parallel spins. Relaxing this order promised next to no gain, so its structure is the one to which the parallel start relaxed. The list leaves out further states, from −1.8 up."]}}